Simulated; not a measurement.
{"reaction": "Ti(C5Me5)(OMe)3 + SiH4 → Ti(C5Me5)H(OMe)2 + SiH3(OMe)", "what": "Exchange of OMe in trimethoxo(pentamethylcyclopentadienyl)titanium with SiH4, giving the hydride and SiH3–OMe, in the gas", "ligands": {"C5Me5": "pentamethylcyclopentadienyl", "OMe": "methoxo"}, "about": "Each species is calculated as one uncharged molecule in vacuum, in its lowest form found, whatever its form in a real solid, liquid or vapour. Molecules are chosen to fill series, and some have never been made.", "series": ["Exchange of OMe in Ti(OMe)3Z with SiH4, giving the hydride and SiH3–OMe, in the gas", "Exchange of OMe in Ti(C5Me5)(OMe)3 with a co-reactant, in the gas"], "method": {"program": "The DFT code, in Gaussian basis sets, with all electrons and scalar relativity (X2C).", "structures": "Shapes, conformers and spins were searched with the learned potential OrbMol-v2. The lowest few of each spin were then relaxed in PBE0-D3(BJ), which also gave the harmonic vibrations. That used x2c-TZVPPall on C and H, and the energies' basis on other atoms.", "energies": "Single points on those structures, each with a search for lower electronic states, in x2c-TZVPPall (quadruple zeta from K on) with added diffuse functions, and with no counterpoise correction. Open shells are unrestricted, and so is a singlet where that lowers it. Each species has the spin that is lowest in ωB97M-V, which is the main method. ωB97M(2) is a double hybrid.", "CCSD(T)": "On restricted Hartree–Fock orbitals, in x2c-TZVPPall, plus MP2's change on going to x2c-QZVPPall with added diffuse functions. Hf to Hg instead have cc-pwCVTZ-PP and cc-pwCVQZ-PP, with core potentials. The valence is correlated, with any shells just under it, and the rest is frozen. It isn't extrapolated to a complete basis.", "thermal_terms": "An ideal gas at 1 bar, of rigid rotors with PBE0-D3(BJ)'s unscaled harmonic vibrations. The entropy of modes under about 100 cm⁻¹ is damped by Grimme's formula. Only one conformer counts, so entropies and free energies of floppy molecules are rough. All the methods share these terms, and the spin–orbit shift.", "charges_and_bond_orders": "Intrinsic charges and spin populations come from the DFT code's own form of intrinsic atomic orbitals, and bond orders are Wiberg–Mayer indices in similar orbitals.", "spin_orbit_coupling": "Only degenerate radicals' first-order lowering is counted, from their PBE0 orbitals, or for a free atom from the DFT code's built-in PBE atom."}, "check_against_measurements": "This reaction counts as unchecked, as the check had too few cases like it. On 30 measured exchange enthalpies (nearly all the mean, per ligand, of replacing all of a centre's halides, methyls or hydrides with HF or water), ωB97M-V is off by a mean of 5 kJ/mol (11%), and passes the marks that were set beforehand.", "check_of_the_search": "Of 139 random reactions that were searched again, with 2.5 times the effort and other random starts, 0 of 263 species and 2 of 32 saddles came out over 4 kJ/mol lower. The largest fall in a barrier was 41 kJ/mol (13%). The reaction enthalpies moved by a mean of 0.1 kJ/mol (0.04%). That leaves out 1 whose repeat hadn't ended.", "products_less_reactants": {"enthalpy_at_298_K_kJ_per_mol": {"ωB97M-V": 39.1, "PBE0-D3(BJ)": 46.7, "r²SCAN-D4": 57.3, "ωB97M(2)": 46.4, "CCSD(T)": 44.1}, "agreement": "The 5 values agree on its sign. They span 18 kJ/mol, or 46% of ωB97M-V's.", "its_parts_kJ_per_mol": {"ωB97M-V electronic energy": 38.1, "spin–orbit shift": 0.0, "PBE0-D3(BJ) zero-point energy": 3.7, "heating to 298 K": -2.7}, "PBE0-D3(BJ)_entropy_at_298_K_J_per_mol_K": 27, "ωB97M-V_Gibbs_energy_at_1_bar_kJ_per_mol": {"298 K": 31, "500 K": 25, "700 K": 18}, "D3(BJ)_dispersion's_part_of_PBE0's_value_kJ_per_mol": 8.3}, "barrier": {"path": "One step, in the reactant's spin, in which one molecule of silane passes a hydrogen to the centre and takes the ligand, through a four-membered ring. No other mechanism was searched, and one may be faster.", "no_result": "In 32 tries the learned potential OrbMol-v2 found no saddle point that joins these reactants and products. That doesn't show that there is none."}, "species": [{"species": "Ti(C5Me5)(OMe)3", "name": "trimethoxo(pentamethylcyclopentadienyl)titanium", "formula": "C13H24O3Ti", "spin": "singlet", "starts_relaxed": {"by the learned potential": 32, "by DFT, until clearly higher": 2}, "in_PBE0-D3(BJ)": {"bonds_to_the_centre": [{"ligand": "C5Me5", "count": 1, "binds": "by 5 of its 5 possible donor atoms", "distances_Å": {"Ti–C": [2.358, 2.367, 2.377, 2.389, 2.402]}, "sum_of_those_bonds'_orders": 1.1, "ligand's_intrinsic_charge_e": -0.28}, {"ligand": "OMe", "count": 1, "distances_Å": {"Ti–O": 1.815}, "bond_order": 0.94, "relaxed_force_constant_N_per_m": 290, "ligand's_intrinsic_charge_e": -0.38}, {"ligand": "OMe", "count": 1, "distances_Å": {"Ti–O": 1.796}, "bond_order": 0.98, "relaxed_force_constant_N_per_m": 346, "ligand's_intrinsic_charge_e": -0.36}, {"ligand": "OMe", "count": 1, "distances_Å": {"Ti–O": 1.844}, "bond_order": 0.87, "relaxed_force_constant_N_per_m": 297, "ligand's_intrinsic_charge_e": -0.41}], "angles_degrees": {"C5Me5–Ti–O": [110, 118, 119], "O–Ti–O": [101, 103, 105]}, "centre's_charge_e": {"intrinsic": 1.42, "Bader": 2.17}, "dipole_moment_D": 1.41, "highest_filled_level_eV": -6.17, "orbital_gap_eV": 5.64, "zero_point_energy_kJ_per_mol": 913.7, "entropy_at_298_K_J_per_mol_K": 678, "strongest_harmonic_infrared_bands_[cm⁻¹,km/mol]": [[589, 265], [1166, 206], [1188, 282], [1223, 304], [2993, 322]], "atoms_Å": "Ti 0.000 0.000 0.000; C 2.021 2.386 1.408; C 1.768 1.617 0.161; C 0.890 2.023 -0.877; C 0.081 3.274 -0.857; C 0.945 1.048 -1.901; C 0.250 1.075 -3.219; C 1.834 0.025 -1.482; C 2.190 -1.175 -2.292; C 2.348 0.383 -0.209; C 3.350 -0.378 0.591; H 2.470 3.357 1.180; H 2.701 1.854 2.073; H 1.089 2.557 1.949; H -0.403 3.409 0.112; H -0.696 3.267 -1.620; H 0.711 4.151 -1.034; H -0.343 0.173 -3.385; H 0.977 1.146 -4.032; H -0.417 1.932 -3.302; H 1.314 -1.610 -2.777; H 2.900 -0.913 -3.083; H 2.654 -1.951 -1.684; H 4.346 0.061 0.487; H 3.416 -1.416 0.268; H 3.103 -0.379 1.654; C -2.618 0.800 -1.266; O -1.590 -0.046 -0.874; H -2.407 1.266 -2.235; H -2.780 1.600 -0.534; H -3.550 0.233 -1.364; C 0.925 -2.877 0.786; O 0.245 -1.716 0.469; H 0.214 -3.670 1.039; H 1.590 -2.729 1.644; H 1.531 -3.228 -0.058; C -1.503 0.325 2.389; O -0.498 0.841 1.563; H -2.451 0.210 1.850; H -1.668 1.004 3.231; H -1.227 -0.658 2.788"}}, {"species": "SiH4", "name": "silane", "formula": "H4Si", "smiles": "[SiH4]", "spin": "singlet"}, {"species": "Ti(C5Me5)H(OMe)2", "name": "hydridodimethoxo(pentamethylcyclopentadienyl)titanium", "formula": "C12H22O2Ti", "spin": "singlet", "starts_relaxed": {"by the learned potential": 32, "by DFT, until clearly higher": 1}, "in_PBE0-D3(BJ)": {"bonds_to_the_centre": [{"ligand": "C5Me5", "count": 1, "binds": "by 5 of its 5 possible donor atoms", "distances_Å": {"Ti–C": [2.336, 2.337, 2.357, 2.36, 2.362]}, "sum_of_those_bonds'_orders": 1.14, "ligand's_intrinsic_charge_e": -0.26}, {"ligand": "H", "count": 1, "distances_Å": {"Ti–H": 1.693}, "bond_order": 0.82, "relaxed_force_constant_N_per_m": 168, "ligand's_intrinsic_charge_e": -0.27}, {"ligand": "OMe", "count": 2, "distances_Å": {"Ti–O": 1.788}, "bond_order": 1.01, "relaxed_force_constant_N_per_m": 367, "ligand's_intrinsic_charge_e": -0.35}], "angles_degrees": {"C5Me5–Ti–H": [102], "C5Me5–Ti–O": [120], "H–Ti–O": [101], "O–Ti–O": [109]}, "centre's_charge_e": {"intrinsic": 1.23, "Bader": 2.02}, "dipole_moment_D": 2.5, "highest_filled_level_eV": -6.27, "orbital_gap_eV": 5.62, "zero_point_energy_kJ_per_mol": 822.8, "entropy_at_298_K_J_per_mol_K": 613, "strongest_harmonic_infrared_bands_[cm⁻¹,km/mol]": [[1214, 640], [1235, 227], [1728, 217], [2998, 218], [3042, 166]], "atoms_Å": "Ti 0.000 0.000 0.000; C 2.602 0.603 -2.079; C 1.664 1.247 -1.116; C 1.848 1.403 0.277; C 3.035 0.987 1.077; C 0.709 2.078 0.797; C 0.530 2.476 2.222; C -0.174 2.334 -0.278; C -1.496 3.018 -0.209; C 0.409 1.810 -1.460; C -0.119 1.973 -2.844; H 3.020 1.342 -2.768; H 2.102 -0.157 -2.682; H 3.438 0.127 -1.567; H 3.560 0.150 0.618; H 3.748 1.812 1.172; H 2.753 0.685 2.086; H 1.202 3.300 2.481; H -0.487 2.813 2.418; H 0.745 1.655 2.909; H -2.240 2.505 -0.822; H -1.427 4.047 -0.572; H -1.880 3.054 0.810; H 0.206 1.160 -3.491; H -1.208 1.990 -2.856; H 0.236 2.913 -3.280; H -0.809 -0.273 -1.462; C -2.402 0.280 1.978; O -1.363 -0.106 1.153; H -3.222 0.718 1.398; H -2.071 1.022 2.714; H -2.794 -0.584 2.524; C 2.063 -2.347 0.064; O 0.981 -1.491 0.133; H 1.723 -3.372 -0.114; H 2.747 -2.072 -0.747; H 2.627 -2.338 1.004"}}, {"species": "SiH3(OMe)", "name": "methoxysilane", "formula": "CH6OSi", "spin": "singlet", "starts_relaxed": {"by the learned potential": 16, "by DFT, until clearly higher": 1}, "in_PBE0-D3(BJ)": {"bonds_to_the_centre": [{"ligand": "H", "count": 2, "distances_Å": {"Si–H": 1.489}, "bond_order": 0.91, "relaxed_force_constant_N_per_m": 276, "ligand's_intrinsic_charge_e": -0.16}, {"ligand": "H", "count": 1, "distances_Å": {"Si–H": 1.479}, "bond_order": 0.95, "relaxed_force_constant_N_per_m": 291, "ligand's_intrinsic_charge_e": -0.13}, {"ligand": "OMe", "count": 1, "distances_Å": {"Si–O": 1.642}, "bond_order": 0.79, "relaxed_force_constant_N_per_m": 468, "ligand's_intrinsic_charge_e": -0.45}], "angles_degrees": {"H–Si–H": [108, 110], "H–Si–O": [107, 111]}, "centre's_charge_e": {"intrinsic": 0.91, "Bader": 2.86}, "dipole_moment_D": 1.08, "highest_filled_level_eV": -8.21, "orbital_gap_eV": 8.01, "zero_point_energy_kJ_per_mol": 175.9, "entropy_at_298_K_J_per_mol_K": 297, "strongest_harmonic_infrared_bands_[cm⁻¹,km/mol]": [[953, 134], [974, 188], [1150, 164], [2197, 238], [2254, 102]], "atoms_Å": "Si 0.000 0.000 0.000; H -0.521 1.389 -0.130; H 0.545 -0.158 1.377; H 1.055 -0.252 -1.005; C -2.361 -1.144 0.496; O -1.189 -1.097 -0.285; H -2.133 -1.347 1.548; H -2.991 -1.948 0.117; H -2.921 -0.204 0.435"}}], "run_times": ["search over shapes, conformers and spins, with the learned potential OrbMol-v2, 4 runs (5 to 41 atoms): 10 to 427 s each on 4 vCPUs (AMD EPYC).", "PBE0-D3(BJ) relaxations and vibrations, in the DFT code, 2 runs (37 to 41 atoms): 279 to 743 s each on 16 vCPUs (AMD EPYC).", "single points in four functionals, with PBE0's charges and bond orders, in the DFT code, 2 runs (37 to 41 atoms): 255 to 327 s each on 16 vCPUs (AMD EPYC).", "PBE0-D3(BJ) relaxations and vibrations, in the DFT code, 2 runs (5 to 9 atoms): 10 to 14 s each on 4 vCPUs (AMD EPYC).", "single points in four functionals, with PBE0's charges and bond orders, in the DFT code, 2 runs (5 to 9 atoms): 12 to 21 s each on 4 vCPUs (AMD EPYC).", "CCSD(T) in a triple-zeta basis, and MP2 in a quadruple-zeta one, in the DFT code, 2 runs (37 to 41 atoms): 98 to 223 s each on one H200.", "CCSD(T) in a triple-zeta basis, and MP2 in a quadruple-zeta one, in the DFT code (5 atoms): 5 s on 4 vCPUs (AMD EPYC).", "CCSD(T) in a triple-zeta basis, and MP2 in a quadruple-zeta one, in the DFT code (9 atoms): 10 s on 8 vCPUs (AMD EPYC).", "search for the saddle point, with the learned potential OrbMol-v2 (46 atoms): 2,854 s on 4 vCPUs (AMD EPYC)."]}